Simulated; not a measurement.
{"formula": "RuRh5B4", "space_group": "C2/m", "property": "electric field gradients and quadrupole couplings", "method": {"name": "r²SCAN", "program": "dft", "known_error": "In our tests on 74 crystals, 83 quadrupole couplings of various elements lay typically 10% from the measured ones, and within 25% four times in five, though small ones can be far off."}, "notes": ["The gradients are for atoms at rest. Vzz is the tensor's principal value of largest size. A coupling is the size of eQVzz/h, for the isotope's tabulated quadrupole moment Q (Stone, IAEA, INDC(NDS)-0833, 2021). A site's number counts its element's sites in the structure's order."], "caution": "Some of these results are doubtful; see the notes after them.", "structure": {"cell": {"a": 13.998, "b": 2.877, "c": 5.616, "beta": 101.08}, "sites": [["Ru", "2a", 0, 0, 0], ["Rh", "2c", 0, 0, 0.5], ["Rh", "4i", 0.325, 0, 0.4195], ["Rh", "4i", 0.3253, 0, 0.9166], ["B", "4i", 0.1309, 0, 0.8118], ["B", "4i", 0.4361, 0, 0.7199]], "relaxed_in": "r²SCAN", "starting_structure": "a calculated one from the Alexandria database"}, "values": {"sites": {"Ru": {"Vzz_1e21_V_per_m2": -8.98, "asymmetry": 0.06, "isotope": "101Ru", "quadrupole_coupling_size_MHz": 99.9, "highest_NQR_line_MHz": 30.0}, "Rh1": {"Vzz_1e21_V_per_m2": -2.0, "asymmetry": 0.99}, "Rh2": {"Vzz_1e21_V_per_m2": 2.41, "asymmetry": 0.34}, "Rh3": {"Vzz_1e21_V_per_m2": -2.54, "asymmetry": 0.66}, "B1": {"Vzz_1e21_V_per_m2": 0.57, "asymmetry": 0.55, "Vzz_axis": "at 72° to its shortest bond (to Rh)", "isotope": "11B", "quadrupole_coupling_size_MHz": 0.558, "highest_NQR_line_MHz": 0.293}, "B2": {"Vzz_1e21_V_per_m2": 0.56, "asymmetry": 0.54, "Vzz_axis": "along b", "isotope": "11B", "quadrupole_coupling_size_MHz": 0.552, "highest_NQR_line_MHz": 0.289}}}, "ground_state": {"method": "r²SCAN", "program": "dft", "energy_above_hull_meV_per_atom": 47, "magnetic_order": "none"}, "notes_on_the_results": {"notes": ["By Löwdin's projections, B1's p orbital along the axis of Vzz holds 0.80 electrons, and the two across it 0.81 each on average; B2's p orbital along the axis of Vzz holds 0.75 electrons, and the two across it 0.82 each on average. These counts move charge from anions to cations, so they compare only between sites with like neighbours, and to about 0.03 electron. In our tests an imbalance of under 0.2 electron followed the gradient poorly.", "At Ru, Rh1, Rh2 and Rh3, a coarser mesh of k-points may change the gradient by up to a quarter, or by 0.04 × 10²¹ V/m² where it is small.", "Where the asymmetry is near 1, Vzz's sign and axis say little."]}, "run_times": {"this_property": ["r²SCAN single point with electric field gradients, 2 runs (10 atoms): 21 s (1,920 k-points) and 41 s (3,600 k-points) on 16 vCPUs (AMD EPYC).", "r²SCAN single point (10 atoms, 864 k-points): 14 s on 16 vCPUs (AMD EPYC).", "Together these used 20 vCPU-minutes."]}}